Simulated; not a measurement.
{"formula": "Zn2Te3O8", "space_group": "C2/c", "property": "the electronic and static permittivities, Born charges and optical vibrations at Γ", "method": {"name": "the dielectric response, starting from the crystal as relaxed in HSE06+D3", "program": "our DFT code", "run_in": "HSE06+D3", "by_quantity": ["birefringence: HSE06+D3, of the electrons alone, at long wavelengths; in size", "refractive index: HSE06+D3, of the electrons alone, at long wavelengths"], "in_general": "Perturbation theory gives the electronic permittivity and, except in most magnets, the Born charges. Where it can't take the ground state's functional, another stands in. Harmonic vibrations give the ions' part. Against measurements, r²SCAN's electronic permittivity was typically 5% off (HSE06's 2%), at worst 31% high or 66% low, and the top frequency 3%. Across 120 crystals, r²SCAN's static permittivity was typically 4% off below 20, and 21% above. Our DFT code gives the electrons' response and force constants. A repeat uses VASP. Our own scripts take slopes where runs give only forces or Berry phases, impose symmetry and sum rules, find the modes, and apply Gonze and Lee's formulas.", "caveats": ["Our DFT code calculated the response to a field and the vibrations at Γ by perturbation theory in HSE06+D3, for the relaxed crystal. The force constants come from a coarser k-mesh than usual, and are corrected by the change that r²SCAN shows between the two. The field's k-mesh was a little too coarse. So the response is corrected by two thirds of the change that r²SCAN shows from that mesh to a converged one, since HSE06's electronic permittivity changed by about that share in our tests.", "Those differ slightly, which adds to the error of any difference between the runs, and can by itself fail a check."]}, "values": {"electronic_permittivity": 3.88, "static_permittivity": 15.8, "refractive_index": 1.969, "birefringence": 0.229, "lowest_optical_vibration_at_Γ_in_cm⁻¹": 51, "highest_vibration_at_Γ_without_the_longitudinal_shift_in_cm⁻¹": 787, "highest_vibration_at_Γ_with_the_longitudinal_shift_in_cm⁻¹": 797}, "structure": {"cell": {"a": 12.55, "b": 5.139, "c": 11.658, "beta": 99.43}, "sites": [["Zn", "8f", 0.2274, 0.2171, 0.3438], ["Te", "4e", 0, 0.8572, 0.25], ["Te", "8f", 0.1353, 0.2034, 0.0521], ["O", "8f", 0.0808, 0.0827, 0.3558], ["O", "8f", 0.1125, 0.1072, 0.64], ["O", "8f", 0.1944, 0.3864, 0.1866], ["O", "8f", 0.2355, 0.5194, 0.4639]], "relaxed_in": "HSE06+D3", "starting_structure": "a measured one from the Crystallography Open Database"}, "notes_on_the_results": {"notes": ["Our DFT code calculated the response to a field and the vibrations at Γ by perturbation theory in HSE06+D3, for the relaxed crystal. The force constants come from a coarser k-mesh than usual, and are corrected by the change that r²SCAN shows between the two. The field's k-mesh was a little too coarse. So the response is corrected by two thirds of the change that r²SCAN shows from that mesh to a converged one, since HSE06's electronic permittivity changed by about that share in our tests. Uncorrected, its mean is 3.84.", "Electronic permittivity ε∞, with the ions held: 3.52 along b, and from 3.69 to 4.43 in the plane of a and c, with a mean of 3.88. Well below the gap and above the vibrations, the mean gives a refractive index of 1.969, and the birefringence is 0.229.", "Born charges in e, as means over directions, with their range over an element's sites: Zn +2.46, Te +3.86 to +3.99, O −2.35 to −1.91.", "Static permittivity, with the ions free and the cell held: 9.71 along b, and from 13.1 to 24.6 in the plane of a and c, with a mean of 15.8. Of the 11.9 that the ions add to the mean, 2.33 comes from the vibration at 224 cm⁻¹ (kinetic energy 47% O, 27% Te and 26% Zn), 1.44 from that at 263 cm⁻¹ (54% O and 36% Zn) and 1.07 from that at 173 cm⁻¹ (51% O, 35% Te and 14% Zn). The lowest vibration that adds 0.1 or more is at 56 cm⁻¹ (57% Te and 33% O), and adds 0.24. The polar vibrations' mean frequency, weighted by what each adds and taken over inverse squares, is 161 cm⁻¹.", "Optical vibrations at Γ, without the longitudinal shift, run from 51 to 787 cm⁻¹, and number 75. The lowest one's kinetic energy is 53% Te, 26% Zn and 21% O, and the highest one's 90% O. With the field that a long polar wave brings, the highest frequency in any direction is 797 cm⁻¹."]}, "run_times": {"this_calculation": ["Our DFT code, HSE06+D3 DFPT Γ-point phonons with their ground state (26 atoms, 15 k-points): 9.7 min on 32 vCPUs (Intel Xeon).", "Our DFT code, r²SCAN DFPT Γ-point phonons with their ground state, 2 runs (26 atoms): 34 s (15 k-points) and 70 s (30 k-points) on 16 vCPUs.", "Our DFT code, HSE06 single point (26 atoms, 9 k-points): 18 s on 16 vCPUs (AMD EPYC).", "Our DFT code, HSE06 DFPT permittivity and Born charges with their ground state (26 atoms, 9 k-points): 17 min on 16 vCPUs (AMD EPYC).", "Our DFT code, r²SCAN DFPT permittivity and Born charges with their ground state (26 atoms, 9 k-points): 70 s on 16 vCPUs (AMD EPYC).", "Our DFT code, r²SCAN DFPT permittivity and Born charges with their ground state (26 atoms, 30 k-points, 30-point k-mesh for the density and further k-points of its own for the field's response): 17 s on 16 vCPUs (AMD EPYC).", "Together these used 11 vCPU-hours."]}}